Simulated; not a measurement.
{"formula": "CuPdSe4", "space_group": "P2/c", "property": "electric field gradients and quadrupole couplings", "method": {"name": "r²SCAN", "program": "dft", "known_error": "In our tests on 74 crystals, 83 quadrupole couplings of various elements lay typically 10% from the measured ones, and within 25% four times in five, though small ones can be far off."}, "notes": ["The gradients are for atoms at rest. Vzz is the tensor's principal value of largest size. A coupling is the size of eQVzz/h, for the isotope's tabulated quadrupole moment Q (Stone, IAEA, INDC(NDS)-0833, 2021). A site's number counts its element's sites in the structure's order."], "caution": "Some of these results are doubtful; see the notes after them.", "structure": {"cell": {"a": 7.941, "b": 4.016, "c": 9.182, "beta": 122.71}, "sites": [["Cu", "2e", 0, 0.0332, 0.25], ["Pd", "2b", 0.5, 0.5, 0], ["Se", "4g", 0.1981, 0.4101, 0.7107], ["Se", "4g", 0.2915, 0.0958, 0.5368]], "relaxed_in": "r²SCAN", "starting_structure": "a calculated one from the Alexandria database"}, "values": {"sites": {"Cu": {"Vzz_1e21_V_per_m2": -0.96, "asymmetry": 0.78, "Vzz_axis": "at 14° to its shortest bond (to Se)", "isotope": "63Cu", "quadrupole_coupling_size_MHz": 5.09, "highest_NQR_line_MHz": 2.79}, "Pd": {"Vzz_1e21_V_per_m2": null}, "Se1": {"Vzz_1e21_V_per_m2": 34.1, "asymmetry": 0.18}, "Se2": {"Vzz_1e21_V_per_m2": 35.0, "asymmetry": 0.43}}}, "ground_state": {"method": "r²SCAN", "program": "dft", "energy_above_hull_meV_per_atom": 50, "magnetic_order": "none"}, "notes_on_the_results": {"notes": ["In 10²¹ V/m², Vzz comes out as +2.16 (asymmetry 0.39) at Pd. That isn't given as a value, since it's what is left of large parts that cancel, on which our codes have disagreed.", "At Cu, a coarser mesh of k-points changes the gradient by 9%.", "By Löwdin's projections, Cu's d orbitals hold 9.66 electrons, and dxy + dx²−y² − (dxz + dyz)/2 − dz² is +0.11, with z along the axis of Vzz. These counts move charge from anions to cations, so they compare only between sites with like neighbours, and to about 0.03 electron. A positive imbalance makes Vzz more positive, but uneven p orbitals, which aren't counted, often outweigh it.", "At Se1 and Se2, a coarser mesh of k-points may change the gradient by up to a quarter, or by 0.04 × 10²¹ V/m² where it is small."]}, "run_times": {"this_property": ["r²SCAN single point with electric field gradients, 2 runs (12 atoms): 19 s (360 k-points) and 31 s (784 k-points) on 16 vCPUs (AMD EPYC).", "r²SCAN single point (12 atoms, 360 k-points): 26 s on 16 vCPUs (AMD EPYC).", "Together these used 20 vCPU-minutes."]}}